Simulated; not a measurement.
{"formula": "Ce2Si2O7", "space_group": "P2_1/c", "property": "Bader charges", "method": {"name": "r²SCAN+U (U = 1 eV on Ce), with Bader's analysis of the density", "program": "our DFT code", "known_error": "In our tests on over 100 crystals, our DFT code's and VASP's mean charges of an element differed by 0.01 e in the median, and by about 0.3 e at most, in perchlorates, where our DFT code's match a calculation with all the electrons."}, "notes": ["Sites are numbered by element in the order of the structure's list, and are given only where an element's atoms differ by 0.05 e or more.", "A Bader charge is not an oxidation state: in a salt it's usually smaller, and in an alloy it also counts how the atoms share the space.", "Our own script averages the atoms' charges, and gives any maximum of the density on a bond between two like atoms of a non-metal or metalloid to those atoms.", "The remaining notes are on the crystal's structure and ground state.", "A real form can lie above another if it is made at high pressure or temperature. DFT can also misrank two forms, as r²SCAN puts rutile above anatase, and hcp Co above bcc.", "In our tests on UO₂, CeO₂ and CeF₃, the gap in r²SCAN+U was about 1 to 3 eV too narrow (against the measured gaps in Chen and Kaltsoyannis, J. Phys. Chem. C 126, 11426, 2022; Lukens et al., Chemical Science, 2023; and Itoh et al., Journal of Luminescence, 2009).", "r²SCAN+U can choose the wrong magnetic order, or give one to a crystal that really has none."], "caution": "The crystal's structure or ground state is in some doubt; see the notes after the results.", "structure": {"cell": {"a": 5.443, "b": 8.719, "c": 14.157, "beta": 112.32}, "sites": [["Ce", "4e", 0.014, 0.1933, 0.2671], ["Ce", "4e", 0.3319, 0.1073, 0.5895], ["Si", "4e", 0.2532, 0.747, 0.0258], ["Si", "4e", 0.4485, 0.5049, 0.6796], ["O", "4e", 0.0847, 0.6451, 0.079], ["O", "4e", 0.0694, 0.7416, 0.9058], ["O", "4e", 0.2665, 0.0861, 0.7591], ["O", "4e", 0.2691, 0.5269, 0.7488], ["O", "4e", 0.2968, 0.5776, 0.5667], ["O", "4e", 0.4667, 0.156, 0.4465], ["O", "4e", 0.4766, 0.6725, 0.327]], "relaxed_in": "r²SCAN+U (U = 1 eV on Ce)", "starting_structure": "a measured one from the Crystallography Open Database"}, "values": {"mean_charges_e": {"Ce": 2.24, "Si": 3.31, "O": -1.59}, "charges_of_unlike_sites_e": {"Ce1": 2.28, "Ce2": 2.21, "O1": -1.57, "O2": -1.56, "O3": -1.57, "O4": -1.57, "O5": -1.7, "O6": -1.58, "O7": -1.56}, "mean_basin_volumes_Å3": {"Ce": 18.0, "Si": 2.8, "O": 16.1}}, "ground_state": {"method": "r²SCAN+U", "program": "our DFT code", "energy_above_hull_meV_per_atom": 6, "magnetic_order": "ferromagnetic", "kind_of_order_is_decided_in_this_method": false}, "notes_on_the_results": {"notes": ["The remaining notes are on the crystal's structure and ground state.", "The crystal lies 6 meV per atom above another structure of this formula, in space group P4_1.", "The magnetic order is undecided, since the lowest states are too close to rank with confidence."]}, "run_times": {"this_property": ["Our DFT code, r²SCAN+U single point with Bader charges (44 atoms, 60 k-points, spin-polarised): 2.4 min on 16 vCPUs (AMD EPYC)."]}}